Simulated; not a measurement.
{"formula": "Mn2TaGe", "space_group": "I4/mmm", "property": "altermagnetism and spin splitting", "method": {"name": "r²SCAN", "program": "dft", "known_error": "Its classing of a given order agreed with a second analysis for all 137 antiferromagnets in our tests, so it is as sure as the calculated order and structure."}, "notes": ["These values belong to the calculated collinear order, which may well not be the real one, and another order would have others.", "In the calculated order, spins are opposed in all of the Mn–Mn pairs at 2.68 Å and in none at 3.79 Å. The real crystal's pattern can be another.", "The values leave out spin–orbit coupling.", "The remaining notes are on the crystal's structure and ground state.", "r²SCAN can give a metal moments that are too large, or that the real one lacks, and can choose the wrong order.", "r²SCAN's large moments on Mn made several metals' volumes over 5% too large in our tests."], "caution": "The crystal's structure or ground state is in some doubt; see the notes after the results.", "values": {"is_altermagnet": false, "largest_spin_moment_within_a_sphere_μB": 3.43}, "structure": {"cell": {"a": 3.79, "c": 8.332}, "sites": [["Mn", "4d", 0, 0.5, 0.25], ["Ta", "2a", 0, 0, 0], ["Ge", "2b", 0, 0, 0.5]], "relaxed_in": "r²SCAN", "starting_structure": "a calculated one from the Alexandria database"}, "ground_state": {"method": "r²SCAN", "program": "dft", "energy_above_hull_meV_per_atom": 171, "magnetic_order": "antiferromagnetic", "kind_of_order_is_decided_in_this_method": false}, "notes_on_the_results": {"notes": ["It isn't an altermagnet, since a translation takes one spin's atoms to the other's, which makes the two spins' bands the same at every k-point. None of the orders that were searched is one.", "The remaining notes are on the crystal's structure and ground state.", "The crystal's relaxation began in space group Fm-3m with 4 atoms in the primitive cell, and didn't keep that symmetry.", "The magnetic order is undecided, since the lowest states are too close to rank with confidence.", "Against the structure on which the magnetic orders were first compared, the lowest one's relaxation strains the crystal by up to 24.8%."]}}